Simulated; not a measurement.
{"formula": "Mo2TeSe3", "space_group": "P-6m2", "property": "band gap", "method": {"name": "HSE06, without phonons or spin–orbit coupling, but for the values that name the coupling", "program": "dft", "known_error": "In our tests on 27 semiconductors to which it gave under 1 eV, HSE06 missed the measured gap by 0.2 eV on average."}, "notes": ["The change that spin–orbit coupling makes to the gap is from HSE06 made self-consistent with it."], "values": {"band_gap_eV": 0.89, "gap_type": "indirect", "valence_top_at": "M", "conduction_bottom_at": "K", "least_direct_gap_eV": 1.04, "least_direct_gap_at": "K", "band_gap_with_spin_orbit_eV": 0.86, "gap_type_with_spin_orbit": "direct, or nearly so", "least_direct_gap_with_spin_orbit_eV": 0.86}, "measured": ["Measured on TeMo2Se3 (alloy, P63/mmc): optical gap 1.42 eV (1 layer, photoluminescence peak)."], "structure": {"cell": {"a": 3.361, "c": 26.754}, "sites": [["Mo", "1a", 0, 0, 0], ["Mo", "1b", 0, 0, 0.5], ["Mo", "2h", "1/3", "2/3", 0.2428], ["Te", "2h", "1/3", "2/3", 0.4303], ["Se", "2g", 0, 0, 0.1815], ["Se", "2g", 0, 0, 0.3041], ["Se", "2h", "1/3", "2/3", 0.0613]], "relaxed_in": "r²SCAN+rVV10", "starting_structure": "a calculated one from the Alexandria database"}, "ground_state": {"method": "r²SCAN+rVV10", "program": "dft", "energy_above_hull_meV_per_atom": 23, "band_gap_eV": 0.64, "band_gap_with_spin_orbit_eV": 0.63, "magnetic_order": "none"}, "run_times": {"this_property": ["HSE06 single point with band energies, 2 runs (12 atoms): 25 s (25 k-points, bands at 2 k-points) and 40 s (64 k-points, bands at 5 k-points) on 16 vCPUs (AMD EPYC).", "HSE06 single point (12 atoms, 64 k-points): 26 s on 16 vCPUs (AMD EPYC).", "HSE06+SOC single point with band energies (12 atoms, 25 k-points, bands at 2 k-points): 95 s on 32 vCPUs (AMD EPYC).", "Together these used 75 vCPU-minutes."]}}